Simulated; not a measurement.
{"formula": "K4Co(PO4)2", "space_group": "C2/m", "property": "band gap", "method": {"name": "HSE06, without phonons or spin–orbit coupling", "program": "dft", "known_error": "In our tests on 44 magnetic insulators of 3d metals, HSE06 missed the measured gap, mostly an edge of absorption, by 0.7 eV on average, and was usually too wide."}, "notes": ["Excitations within a partly filled d shell can absorb light far below this gap.", "The remaining notes are on the crystal's structure and ground state.", "r²SCAN+U can choose the wrong magnetic order, or give one to a crystal that really has none."], "caution": "The crystal's structure or ground state is in some doubt; see the notes after the results.", "values": {"band_gap_eV": 4.62, "gap_type": "direct", "valence_top_at": "Γ", "conduction_bottom_at": "Γ", "least_direct_gap_eV": 4.62, "sizes_of_the_largest_moments_within_atomic_spheres_μB": {"Co": 2.65}}, "structure": {"cell": {"a": 15.077, "b": 5.66, "c": 5.037, "beta": 94.88}, "sites": [["K", "4i", 0.2679, 0, 0.2088], ["K", "4i", 0.4227, 0, 0.7285], ["Co", "2a", 0, 0, 0], ["P", "4i", 0.121, 0, 0.6421], ["O", "4i", 0.0986, 0, 0.3378], ["O", "4i", 0.2227, 0, 0.7], ["O", "8j", 0.0801, 0.2194, 0.7759]], "relaxed_in": "r²SCAN+U (U = 2.3 eV on Co)", "starting_structure": "a calculated one from the Open Quantum Materials Database"}, "ground_state": {"method": "r²SCAN+U", "program": "dft", "energy_above_hull_meV_per_atom": 5, "band_gap_eV": 3.4, "magnetic_order": "ferromagnetic", "kind_of_order_is_decided_in_this_method": false}, "notes_on_the_results": {"notes": ["Both edges belong to the minority spin.", "The remaining notes are on the crystal's structure and ground state.", "The crystal's relaxation began in space group P-1 with 15 atoms in the primitive cell, and ended within 0.03 Å of the higher symmetry of space group C2/m.", "The magnetic order is undecided, since the lowest states are too close to rank with confidence."]}, "run_times": {"this_property": ["HSE06 single point with band energies (15 atoms, 24 k-points, bands at 4 k-points, spin-polarised): 61 s on 16 vCPUs (Intel Xeon)."]}}